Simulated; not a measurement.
{"formula": "Ca2MgO3", "space_group": "P-3m1", "property": "point defect", "of": {"defect": "O vacancy", "site": ["O", "2d", "1/3", "2/3", 0.8536]}, "method": {"name": "r²SCAN supercell at one k-point, searched from several starting structures in PBEsol, corrected for its size, and set against HSE06's band edges", "program": "VASP 6.6.1, with our DFT code for the band edges and the permittivity, and pydefect 0.10.1 for the correction", "known_error": "Seven anion vacancies' levels were 0.6 eV from measured ones on average; formation energies were 0.5 eV off for Schottky and Frenkel pairs, nearly all in halides, and a like calculation of neutral oxygen vacancies was 0.8 eV off."}, "notes": ["The remaining notes are on the crystal's structure and ground state.", "The gap in r²SCAN is typically 20 to 30% too narrow, by our tests."], "caution": "Some of these results are doubtful; see the notes after them.", "structure": {"cell": {"a": 3.257, "c": 7.999}, "sites": [["Ca", "2d", "1/3", "2/3", 0.323], ["Mg", "1a", 0, 0, 0], ["O", "1b", 0, 0, 0.5], ["O", "2d", "1/3", "2/3", 0.8536]], "relaxed_in": "r²SCAN", "starting_structure": "a calculated one from the Open Quantum Materials Database"}, "values": {"host_band_gap_eV": 5.73, "stable_charges": [2, 1, 0], "further_charges_may_be_stable": true, "transition_levels": [{"charges": "+2/+1", "above_valence_band_eV": 2.52, "below_conduction_band_eV": 3.21}, {"charges": "+1/0", "above_valence_band_eV": 3.96, "below_conduction_band_eV": 1.78}], "formation_energy_with_fermi_level_at_valence_band_top_eV": {"+2": -5.28, "+1": -2.76, "0": 1.2}, "formation_energy_with_fermi_level_in_mid_gap_eV": 0.11, "growth_for_these_energies": {"favours_the_defect": "most", "chemical_potentials_from_elements_at_0_K_eV": {"O": -5.95}, "in_equilibrium_with": ["the phases into which the crystal would decompose, in its place", "elemental Mg", "solid MgO from the Materials Project"]}, "opposite_growth": {"chemical_potentials_from_elements_at_0_K_eV": {"O": -1.1}, "in_equilibrium_with": ["the phases into which the crystal would decompose, in its place", "O₂ gas at 1000 K and 1 bar"], "adds_to_formation_energy_eV": 4.84}, "unpaired_electrons": {"+2": 0, "+1": 1, "0": 0}, "capture_of_a_carrier": {"charge_before": 2, "captures": "electron", "zero_phonon_line_eV": 3.21, "relaxation_energy_eV": 0.95, "mean_phonon_energy_meV": 57, "huang_rhys_factor": 16.6, "classical_barrier_to_nonradiative_capture_eV": 1.34, "emission_peak_if_radiative_eV": 2.26, "emission_width_at_300_K_eV": 0.61}}, "ground_state": {"method": "r²SCAN", "program": "our DFT code", "energy_above_hull_meV_per_atom": 80, "magnetic_order": "none"}, "notes_on_the_results": {"notes": ["Charges from +2 to 0 were calculated, in a supercell of 54 atoms whose images lie 9.8 Å apart. There, at one mean-value k-point, away from Γ, VASP relaxed seven defect structures with PBEsol, and then, with r²SCAN, the best at each charge that the defect held. A relaxation stops, often at its first step in the second functional, once it is predicted to gain under 4 meV more in the first or 8 meV in the second, and that gain is counted. One that runs out of steps may have up to 50 meV left. The size correction (after Kumagai and Oba) uses a static permittivity of 13.2 to 13.9 by axis. Of two sites it is on the one that is lowest at a charge of +2, by 0.56 eV in PBEsol. Its other charges were started only there, and on another site its levels may differ.", "Aligned by the mean electrostatic potential, HSE06's valence-band top lies 0.76 eV below r²SCAN's, and its conduction-band bottom 0.38 eV above r²SCAN's, whose gap is 4.59 eV with the supercell's settings. Unless it is said below, a deep level stays put while those edges move, so its depth changes by that edge's shift.", "At a charge of +2, its 3 nearest Mg (at first 2.22 Å away) move about 0.25 Å outwards, and its 3 nearest Ca (at first 2.35 Å away) move about 0.15 Å outwards. At a charge of +1, with one unpaired electron and 59% of the atoms' spin on three Ca and three O, its 3 nearest Mg (at first 2.22 Å away) move about 0.15 Å outwards, and its 3 nearest Ca (at first 2.35 Å away) move about 0.1 Å outwards. At a charge of 0, its 3 nearest Mg (at first 2.22 Å away) move about 0.05 Å outwards, and its 3 nearest Ca (at first 2.35 Å away) move about 0.05 Å outwards.", "These energies put the crystal 80 meV per atom above its competing phases of other formulas, so it is taken as level with them, which narrows the chemical potentials' range or fixes them.", "At a charge of +2 the defect can capture an electron from the conduction-band bottom, which frees 3.21 eV. The atoms then move, by 1.2 amu^½ Å in mass-weighted distance, and give 0.95 eV to phonons, so the emission peaks at 2.26 eV. Of that relaxation, 0.51 eV is the correction for the cell's size, mostly for the ions' polarisation beyond it. The motion and its forces are only those within the cell. By the forces that set off that motion, the phonons' mean energy is 57 meV, and so the Huang–Rhys factor is 17. That makes the band 0.55 eV wide at half its height in the cold, and 0.61 eV at 300 K. The two states' parabolas cross 1.3 eV up, which is the classical barrier to capture without light. Any error in HSE06's gap passes into these energies. Stiff modes rule the phonons' mean energy, so the Huang–Rhys factor is a lower bound. In our tests in GaN, this method's emission peaks were 0.15 to 0.9 eV too low.", "No run was made at a negative charge, since the search stops where PBEsol shows no level of the defect's own for more electrons, so such a state isn't ruled out.", "O₂ is taken as no richer than at 1000 K and 1 bar, and all else is at 0 K. With the Fermi level less than 2.76 eV above the valence-band top its energy is below zero, so it would form until it had pushed the Fermi level back. No growth is in equilibrium with so unstable a crystal. Its own atoms' chemical potentials are on average 0.08 eV higher than those that are used, and one element's may be many times that, which would shift the formation energies, but not the levels.", "HSE06 often makes so wide a gap too narrow, by a few tenths of an eV or, in the widest, by over 2 eV, so levels may lie further from one edge or both than is given, and one just inside the true gap may be missed. The edges' error also passes into the formation energies of charged states, and of those with a shallow or localised carrier."]}, "run_times": {"this_property": ["Our DFT code, r²SCAN single point (6 atoms, 144 k-points): 2 s on 4 vCPUs (Intel Xeon 6975P-C).", "Our DFT code, HSE06 single point with band energies (6 atoms, 72 k-points, bands at 1 k-point): 7 s on 16 vCPUs (AMD EPYC).", "Our DFT code, r²SCAN single point with band energies (6 atoms, 243 k-points, bands at 4 k-points): 4 s on 4 vCPUs (Intel Xeon 6975P-C).", "Our DFT code, r²SCAN DFPT Γ-point phonons, permittivity and Born charges with their ground state (6 atoms, 144 k-points, further k-points of its own for the field's response): 19 s on 4 vCPUs (AMD EPYC).", "pydefect, finite-size charge corrections, 9 runs: 2 to 4 s each on 4 vCPUs, summing to 25 s.", "Its runs, timed or not, include those on the perfect crystal, and any on an element, but not those behind its hull of competing phases."]}}